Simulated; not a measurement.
{"formula": "BaTe", "space_group": "P6_3/mmc", "property": "point defect", "of": {"defect": "K on Ba's site"}, "method": {"name": "r²SCAN+rVV10 supercell at one k-point, searched from several starting structures in PBEsol, corrected for its size, and set against HSE06's band edges", "program": "VASP 6.6.1, with our DFT code for the band edges and the permittivity, and pydefect 0.10.1 for the correction", "known_error": "Twenty-four acceptors' levels were 0.26 eV from measured ones on average, and mostly too deep, and localised holes were up to 0.8 eV too deep; formation energies were 0.5 eV off for Schottky and Frenkel pairs, nearly all in halides, and a like calculation of neutral oxygen vacancies was 0.8 eV off."}, "notes": ["Charges from +1 to −1 were calculated, in a supercell of 48 atoms whose images lie 9.6 Å apart. There, at one mean-value k-point, away from Γ, VASP relaxed ten defect structures with PBEsol, and then, with r²SCAN+rVV10, the best at each charge that the defect held. A relaxation stops, often at its first step in the second functional, once it is predicted to gain under 4 meV more in the first or 8 meV in the second, and that gain is counted. One that runs out of steps may have up to 50 meV left. The size correction (after Kumagai and Oba) uses a static permittivity of 9.3 to 13.2 by axis.", "Only the nearest neighbours are listed, so longer bonds may be left out.", "The remaining notes are on the crystal's structure and ground state.", "The gap in r²SCAN+rVV10 is typically 20 to 30% too narrow, by our tests."], "caution": "Some of these results are doubtful; see the notes after them.", "structure": {"cell": {"a": 4.803, "c": 8.586}, "sites": [["Ba", "2c", "1/3", "2/3", 0.25], ["Te", "2a", 0, 0, 0]], "relaxed_in": "r²SCAN+rVV10", "starting_structure": "a calculated one from the Alexandria database"}, "values": {"host_band_gap_eV": 2.01, "stable_charges": [0, -1], "further_charges_may_be_stable": true, "transition_levels": [{"charges": "0/-1", "above_valence_band_eV": 0.1, "below_conduction_band_eV": 1.9, "kind": "hole localised at the defect"}], "formation_energy_with_fermi_level_at_valence_band_top_eV": {"+1": 1.0, "0": 0.79, "-1": 0.89}, "formation_energy_with_fermi_level_in_mid_gap_eV": -0.11, "growth_for_these_energies": {"favours_the_defect": "most", "chemical_potentials_from_elements_at_0_K_eV": {"K": -1.67, "Ba": -3.71}, "in_equilibrium_with": ["solid K₂Te₂ (structure by analogy)"]}, "unpaired_electrons": {"0": 1, "-1": 0}}, "ground_state": {"method": "r²SCAN+rVV10", "program": "our DFT code", "energy_above_hull_meV_per_atom": 79, "magnetic_order": "none"}, "notes_on_the_results": {"notes": ["Aligned by the mean electrostatic potential, HSE06's valence-band top lies 0.24 eV below r²SCAN+rVV10's, and its conduction-band bottom 0.24 eV above r²SCAN+rVV10's, whose gap is 1.53 eV with the supercell's settings. These values leave out spin–orbit coupling, which narrows the ground state's gap by 0.09 eV. Unless it is said below, a deep level stays put while those edges move, so its depth changes by that edge's shift.", "At the level (0/−1) the hole is localised on a pair of Te that were 4.34 Å apart. Its energy is taken from the orbital that it empties, in the distorted cell with that orbital filled, since r²SCAN would spread it out, and moves with the valence-band top from r²SCAN to HSE06. It isn't known whether the defect can turn positive, since no starting structure put a second hole into the first one's distortion.", "At a charge of −1, it has 6 Te at 3.55 Å, where Ba had 6 Te at 3.51 Å. At a charge of 0 the defect has the localised hole. It is shared by two Te, which close from 4.34 to 4.00 Å and hold 36% of its orbital each.", "At a charge of +1 it or the atoms near it can rearrange, but the best such structure that was found misses being stable by 0.21 eV where it comes nearest: it has 6 Te at 3.38 to 3.45 Å, where Ba had 6 Te at 3.51 Å, and lies 0.4 Å off the site, and 2 Te atoms have moved 0.7 Å towards the defect's site, and two Te have formed a bond of 2.89 Å.", "These further numbers aren't settled. The distortion that traps the hole costs 0.34 eV, so that its light would peak at 1.57 eV.", "With the Fermi level less than 1.11 eV below the conduction-band bottom its energy is below zero, so it would form until it had pushed the Fermi level back.", "The remaining notes are on the crystal's structure and ground state.", "The crystal lies 79 meV per atom above another structure of this formula, a measured one (COD 9008602) in space group Fm-3m."]}, "run_times": {"this_property": ["Our DFT code, r²SCAN single point, 2 runs (4 atoms): 4 s (75 k-points) and 5 s (320 k-points) on 4 vCPUs (AMD EPYC).", "Our DFT code, r²SCAN single point with band energies, 3 runs (4 atoms): from 5 s (75 k-points, bands at 19 k-points) to 7 s (144 k-points, bands at 4 k-points) on 4 vCPUs, summing to 19 s.", "Our DFT code, HSE06 single point with band energies (4 atoms, 75 k-points, bands at 1 k-point): 20 s on 16 vCPUs (Intel Xeon).", "Our DFT code, r²SCAN DFPT Γ-point phonons, permittivity and Born charges with their ground state (4 atoms, 144 k-points, 405-point k-mesh for the density and further k-points of its own for the field's response): 99 s on 4 vCPUs (Intel Xeon).", "pydefect, finite-size charge corrections, 14 runs: 2 to 7 s each on 4 vCPUs, summing to 50 s.", "Its runs, timed or not, include those on the perfect crystal, and any on an element, but not those behind its hull of competing phases."]}}